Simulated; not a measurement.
{"guest": "Rh", "face": "Al₃Ta(110)", "about": "Rh in place of Ta, from the face inwards. That bears on whether it gathers at the face of a growing film of Al3Ta, or is buried in it. The face was cut from the crystal with a = 3.85, c = 8.55 Å, with Al outermost.", "method": "Plane-wave PAW DFT in VASP 6.6.1, with its usual datasets at 450 eV. rev-vdW-DF2 made the structures, from the proposals of the learned potential PET-MAD. RPBE, BEEF-vdW and r²SCAN+rVV10 are single points on those, with all lengths scaled to each one's own lattice. The face is an ideal one, in a small cell with no other defect, and energies are electronic unless they say otherwise. The slab is Al42Ta12, 10.8 Å thick with its lowest 18 atoms held, in a cell of 0.70 nm² by 24.4 Å. Its k-mesh is 3×3 for structures and 4×4 shifted for energies, which are extrapolated from a Gaussian smearing of 0.2 eV, and have a dipole correction. The slab's runs have no spin, and each state was tested for a magnet from one start in rev-vdW-DF2. Against rev-vdW-DF2's, lengths are +0.9% in RPBE, +0.2% in BEEF-vdW, -0.5% in r²SCAN+rVV10. The guest is counted from solid Rh, and the atom that it replaces from solid Ta, which needn't be in equilibrium with this compound.", "search": "One Ta atom was replaced in each of 2 of its planes. At each site, PET-MAD relaxed 32 starts up to 1.5 Å off the site, and DFT the lowest one or two that stayed within 2.4 Å of it and left the other atoms on theirs. Any structure in which whole planes of the film had slid was set aside, even if lower, since these values are for the unfaulted film. The guest may be lower between the atoms, on top of the face, or where a neighbour has filled the site, none of which is sought here, and nor is any barrier.", "known_errors": ["Our check against measurements, mostly quoted ones, had only lone atoms in pure metals, with no halogen and only two on a lattice site. It added the interstitials' zero-point energies. For the deepest H's energy against the enthalpy of solution in the bulk, in 14 cases (H), rev-vdW-DF2 was off by a mean 0.11 eV (24% of their mean size), and by 21% in the changes between them, which met our mark. The first figure is 42% in RPBE, 52% in BEEF-vdW and 23% in r²SCAN+rVV10. For the face's state against the deepest, beside the enthalpy of segregation, in 15 cases (C, S, Si and H), rev-vdW-DF2 was off by a mean 0.29 eV (23% of their mean size), and by 56% in the changes between them, which missed our mark. The first figure is 25% in RPBE, 25% in BEEF-vdW and 30% in r²SCAN+rVV10. Those on a lattice site were off by 0.70 eV (50%) and 0.75 eV (79%), against measurements that we had marked beforehand as weak.", "In random samples, the differences between a case's states and tops moved by a mean 0.01 eV (1% of their mean size) and at most 0.10 eV, in 174 cases, with two more k-points each way in rev-vdW-DF2. Lone atoms' formation energies then moved by a mean 0.01 eV (1% of their mean size) and at most 0.14 eV, in 171 cases. The Bader charges' grid wasn't tested.", "Our DFT code, a second code with its own datasets, differed on the energies between states and tops by a mean 0.02 eV (1% of their mean size) and at most 0.14 eV, in 122 cases, and in r²SCAN+rVV10 by a mean 0.02 eV (1% of their mean size) and at most 0.15 eV, in 122 cases. It didn't repeat the formation energies.", "On lattice sites, a larger slab moved those differences in rev-vdW-DF2 by a mean 0.11 eV (13% of their mean size) and at most 0.53 eV, in 18 cases, and the formation energies by a mean 0.09 eV (5% of their mean size) and at most 0.59 eV, in 20 cases.", "Between the atoms, a larger slab moved those differences in rev-vdW-DF2 by a mean 0.08 eV (4% of their mean size) and at most 0.37 eV, in 9 cases, and the formation energies by a mean 0.05 eV (4% of their mean size) and at most 0.20 eV, in 9 cases.", "With three times the starts, on the same potential, 1 of 119 states and 1 of 15 tops were new or over 0.05 eV lower."], "sites": [{"site_under_the_outermost_atoms_Å": 1.3, "the_guest_lies": "in the site", "formation_energy_eV": {"rev-vdW-DF2": -0.28, "RPBE": -0.25, "BEEF-vdW": -0.3, "r²SCAN+rVV10": -0.14, "range": "0.16 eV, 66% of their mean size", "signs": "agree"}, "energy_over_that_at_4.0_Å_eV": {"rev-vdW-DF2": 0.13, "RPBE": 0.22, "BEEF-vdW": 0.15, "r²SCAN+rVV10": 0.13, "range": "0.09 eV, 57% of their mean size", "signs": "agree"}, "in_rev-vdW-DF2": {"move_off_the_site_Å": 0.24, "height_over_the_clean_face's_outermost_atoms_Å": -1.5, "nearest_neighbours_Å": {"Al": [2.45, 2.69, 2.69, 2.77, 2.77, 2.77, 2.77]}, "bader_charge_e": -2.11, "largest_move_of_a_film_atom_Å": 0.13, "it_and_its_neighbours_Å": "Rh 0.00 0.00 -1.50; Al 0.00 0.00 -3.95; Al 0.00 2.65 -1.06; Al 0.00 -2.65 -1.06; Al 2.13 1.37 -2.61; Al -2.13 1.37 -2.61; Al 2.13 -1.37 -2.61; Al -2.13 -1.37 -2.61"}}, {"site_under_the_outermost_atoms_Å": 4.0, "the_guest_lies": "in the site", "formation_energy_eV": {"rev-vdW-DF2": -0.41, "RPBE": -0.47, "BEEF-vdW": -0.45, "r²SCAN+rVV10": -0.27, "range": "0.20 eV, 50% of their mean size", "signs": "agree"}, "in_rev-vdW-DF2": {"move_off_the_site_Å": 0.2, "height_over_the_clean_face's_outermost_atoms_Å": -4.18, "nearest_neighbours_Å": {"Al": [2.51, 2.65, 2.66, 2.79, 2.79, 2.8, 2.8, 2.95, 2.95, 2.95, 2.95]}, "bader_charge_e": -2.13, "largest_move_of_a_film_atom_Å": 0.09, "it_and_its_neighbours_Å": "Rh 0.00 0.00 -4.18; Al 0.00 0.01 -6.69; Al 0.00 -2.64 -3.92; Al 0.00 2.65 -3.92; Al 2.13 -1.36 -5.36; Al -2.13 -1.36 -5.36; Al 2.13 1.38 -5.36; Al -2.13 1.38 -5.36; Al 2.11 -1.36 -2.63; Al -2.11 -1.36 -2.63; Al -2.11 1.37 -2.63; Al 2.11 1.37 -2.63"}}], "run_times": ["rev-vdW-DF2 single points on a crystal at several volumes in VASP, 3 runs (1 to 4 atoms): 361 to 444 s each on 16 vCPUs (AMD EPYC).", "RPBE single points on a crystal at several volumes in VASP, 3 runs (1 to 4 atoms): 25 to 73 s each on 16 vCPUs (AMD EPYC, Intel Xeon).", "BEEF-vdW single points on a crystal at several volumes in VASP, 3 runs (1 to 4 atoms): 242 to 571 s each on 16 vCPUs (AMD EPYC, Intel Xeon).", "r²SCAN+rVV10 single points on a crystal at several volumes in VASP, 3 runs (1 to 4 atoms): 82 to 232 s each on 16 vCPUs (AMD EPYC).", "a search with the learned potential PET-MAD, 3 runs (54 atoms): 39 to 54 s each on 16 vCPUs (AMD EPYC, Intel Xeon).", "rev-vdW-DF2 relaxation of a slab in VASP, with the learned potential PET-MAD choosing the steps, 4 runs (54 atoms): 358 to 574 s each on 16 vCPUs (AMD EPYC).", "rev-vdW-DF2 single point on a slab in VASP, with Bader's charges by critic2, 3 runs (54 atoms): 299 to 369 s each on 16 vCPUs (AMD EPYC, Intel Xeon).", "RPBE, BEEF-vdW and r²SCAN+rVV10 single points on a slab in VASP, 3 runs (54 atoms): 1,089 to 1,503 s each on 16 vCPUs (AMD EPYC, Intel Xeon).", "rev-vdW-DF2 test for spin in VASP, 3 runs (54 atoms): 852 to 1,173 s each on 16 vCPUs (AMD EPYC, Intel Xeon)."]}